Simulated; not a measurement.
{"formula": "Sr2PtZn3Ga4", "space_group": "P-4m2", "property": "optical response and colour of a metal", "method": {"name": "r²SCAN", "program": "dft", "known_error": "In our tests on 21 metals, its reflectance near 633 nm missed the measured one by 4 percentage points in the median, but by 19 to 28 in copper, TiN and AuAl₂, and in an earlier test by 38 in VN."}, "notes": ["The spectrum is that of independent particles, without local fields or spin–orbit coupling. The free electrons' damping isn't calculated, but taken as 0.1 eV. The transitions between bands are smeared by 0.1 eV, and their lifetimes, which would smooth peaks and dips, are left out.", "A reflectance is a flat surface's at normal incidence, and the colour is that of its mirror reflection in daylight. They and ε are means over polarisations. The film is free-standing and has that mean ε, and the sunlight is AM1.5G. The sphere is far smaller than the wavelength, and a value for a range is a mean over photon energy.", "The lowest plasmon is taken as the first energy at which ε₁ rises through zero with an ε₂ under 2, or under 5 if that zero is sharp. The strongest peak of energy loss can lie far higher. Over 8 eV ε₁ often grazes zero, so the plasmon can be many eV wide, and another zero could have counted. Its energy hasn't been tested against measurement."], "values": {"unscreened_plasma_energy_of_free_electrons_eV": 5.48, "least_unscreened_plasma_energy_over_polarisations_eV": 3.87, "polarisation_of_plasmon_and_onset": "across c", "lowest_plasmon_eV": 12.44, "interband_onset_eV": null, "reflectance_percent": {"450 nm": 49, "550 nm": 61, "633 nm": 69, "650 nm": 69}, "permittivity_at_633_nm": {"ε1": -12, "ε2": 14}, "interband_ε2": {"0.5 eV": 71, "0.75 eV": 45, "1 eV": 24, "1.25 eV": 21, "1.5 eV": 30, "2 eV": 13, "3 eV": 10, "5 eV": 5.6}, "plasmonic_quality_−ε1/ε2_at_633_nm": 0.88, "colour_CIELAB": {"L*": 83, "a*": 3, "b*": 11, "C*": 11}, "sunlight_absorbed_by_an_opaque_piece_percent": 33, "daylight_through_a_10_nm_film_percent": 33, "width_of_hyperbolic_range_eV": 0.0, "absorption_of_a_small_sphere_in_water_um2_per_um3": {"400 to 700 nm": 22, "700 to 1350 nm": 4.6}, "mean_interband_ε2_from_800_to_2500_nm": 34}, "structure": {"cell": {"a": 4.345, "c": 10.636}, "sites": [["Sr", "2g", 0, 0.5, 0.2464], ["Pt", "1a", 0, 0, 0], ["Zn", "1b", 0.5, 0.5, 0], ["Zn", "2g", 0, 0.5, 0.6342], ["Ga", "1c", 0.5, 0.5, 0.5], ["Ga", "1d", 0, 0, 0.5], ["Ga", "2g", 0, 0.5, 0.8762]], "relaxed_in": "r²SCAN", "starting_structure": "a calculated one from the Alexandria database"}, "ground_state": {"method": "r²SCAN", "program": "dft", "energy_above_hull_meV_per_atom": 52, "magnetic_order": "none"}, "notes_on_the_results": {"notes": ["The free electrons' plasma energy is 5.48 eV (6.1 across c and 3.9 along c). The plasmon is given for light polarised across c, where the crystal conducts best. With the transitions between bands, the lowest plasmon lies at 12.44 eV, where that polarisation's ε₁ rises through zero and ε₂, with the free electrons' part, is 0.63.", "Up to 8 eV, the mean ε₂ of the transitions between bands has a local peak of 31 at 1.5 eV. For light polarised across c, the ε₂ of the transitions between bands is already over 1 at 0.3 eV, the lowest energy that is looked at, so no onset is given. A clear window, in which it stays under 1 just above the plasmon, is looked for only where the plasmon lies under 5 eV.", "At 633 nm, by axis, ε is −15 + 15i across c and −7.7 + 12i along c. Depending on the polarisation, it reflects 72% across c and 62% along c, a contrast of 10 points.", "The absorption of a small sphere of it in water has no strong, clear peak between 0.5 and 5 eV, but rises to 101 μm² per μm³ by 5 eV. The sphere's plasmon needs ε₁ near −3.5 and a small ε₂.", "From 2.60 eV to 3.95 eV, ε₁ is negative for one polarisation and positive for another. But to count as hyperbolic it has to be larger in size than ε₂ in both, and no such range is 0.05 eV wide. Within that stretch it comes nearest at 2.84 eV, where ε is −4.7 + 9.0i across c and 3.0 + 8.6i along c."]}, "run_times": {"this_property": ["r²SCAN single point with independent-particle optics (10 atoms, 294 k-points, 147-point k-mesh for the optics, 139 bands, k·p interpolation between the k-points): 2.1 min on 4 vCPUs (AMD EPYC)."]}}